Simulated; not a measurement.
{"formula": "Y2AuIn", "space_group": "P4/mmm", "property": "Mössbauer parameters", "of": {"nucleus": "197Au"}, "method": {"name": "r²SCAN", "program": "dft", "known_error": "Those of linear gold(I) were 11 to 38% too small, and those of square-planar gold(III) up to 1.9 mm/s off, most of all where the measured one is near zero."}, "notes": ["Spin–orbit coupling is left out, which can move the gradients at and beside Au and In. In our tests it moved some heavy elements' by next to nothing, and Bi's in Bi₂Se₃ by over half.", "The line was fitted to shifts from −1.47 to +2.45 mm/s, so one outside that range may be further off."], "values": {"sites": {"Au": {"isomer_shift_mm_per_s": null, "quadrupole_splitting_mm_per_s": 0.54, "Vzz_1e21_V_per_m2": 5.07, "asymmetry": 0, "Vzz_axis": "along c"}}}, "structure": {"cell": {"a": 3.608, "c": 7.646}, "sites": [["Y", "2g", 0, 0, 0.231], ["Au", "1c", 0.5, 0.5, 0], ["In", "1d", 0.5, 0.5, 0.5]], "relaxed_in": "r²SCAN", "starting_structure": "a calculated one from the Alexandria database"}, "ground_state": {"method": "r²SCAN", "program": "dft", "energy_above_hull_meV_per_atom": 27, "magnetic_order": "none"}, "notes_on_the_results": {"notes": ["The parameters are for atoms at rest. Velocities are for the γ ray of 77.3 keV. The splitting has the sign of eQVzz, for the ground level's tabulated quadrupole moment Q of +547 mb (Stone, IAEA, INDC(NDS)-0833, 2021).", "At Au the isomer shift comes out as +5.95 mm/s.", "By Löwdin's projections in the DFT code, Au's d orbitals hold 9.59 electrons, and dxy + dx²−y² − (dxz + dyz)/2 − dz² is −0.01, with z along the axis of Vzz. These counts move charge from anions to cations, so they compare only between sites with like neighbours, and to about 0.03 electron. A positive imbalance makes Vzz more positive, but uneven p orbitals, which aren't counted, often outweigh it.", "The isomer shift is against a source in Pt, from the density at the nucleus by a straight line that is fitted to the measured shifts of 12 sites. It misses those by nearly a fifth of their range, so the shift isn't given as a value."]}, "run_times": {"this_property": ["r²SCAN single point with electric field gradients (4 atoms, 9,680 k-points): 2.1 min on 4 vCPUs (Intel Xeon).", "r²SCAN single point with electric field gradients on a coarser k-mesh as a check (4 atoms, 4,046 k-points): 53 s on 4 vCPUs (Intel Xeon).", "r²SCAN single point (4 atoms, 1,944 k-points): 18 s on 4 vCPUs (AMD EPYC).", "Together these used 13 vCPU-minutes."]}}